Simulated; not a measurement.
{"formula": "Sr14Sn3P12", "space_group": "R3", "property": "spontaneous polarisation and its reversal", "method": {"name": "r²SCAN+rVV10, by the Berry phase along a path from a relaxed non-polar structure, at 0 K", "program": "The DFT code, with our own scripts for that structure, the path, the branch and the barrier", "known_error": "In our tests on 22 ferroelectric phases, the polarisation at 0 K was typically 28% from the one measured at finite temperature and usually too high, by half or more in all five with barriers under 5 meV per atom. At worst it was 6.6 times the measured one in SrBi₂Ta₂O₉ and 3.5 times in Sn₂P₂S₆, or 1.9 and 2.3 times other published values, which we took up only after seeing those misses. No measurement tests the barrier or the field."}, "notes": ["The polarisation is the change from the reference, a non-polar structure halfway to the reversed crystal, on the one branch that the Berry phase follows over 7 points of a path from there to the crystal, which are interpolated and not relaxed. It is the charge that this route carries, and one that moves other atoms, or turns whole molecules, can give another size or the opposite sign.", "The reference was relaxed with its symmetry held, and is given with its own axes, origin and order of sites.", "The reference is the top of the path. Another route could be easier.", "The ideal field comes from the path's steepest slope of the energy against the polarisation, with the whole crystal turning over at once. Real crystals switch at far lower fields, by moving the walls between domains, if they don't break down first.", "References were sought only in the crystal's primitive cell. An antipolar order that needs a larger cell wasn't tried, and could lie far lower, even below the crystal.", "The values leave out spin–orbit coupling.", "The remaining notes are on the crystal's structure and ground state.", "The gap in r²SCAN+rVV10 is typically 20 to 30% too narrow, by our tests."], "values": {"spontaneous_polarisation_μC_per_cm2": 20.4, "switching_barrier_upper_bound_meV_per_atom": 67.0, "polar_well_depth_upper_bound_meV_per_atom": 67.0, "ideal_switching_field_upper_bound_MV_per_cm": 30.7, "its_components_along_the_axes_μC_per_cm2": {"c": -20.4}, "quanta_between_branches_μC_per_cm2": {"c": 34.2}, "shifts_along_the_polarisation_Å": {"Sr1": -0.13, "Sr2": -0.09, "Sr3": 0.33, "Sr4": 0.22, "Sr5": 0.3, "Sr6": 0.25, "Sn1": 0.22, "Sn2": 0.59, "Sn3": -0.09, "P1": -0.03, "P2": -0.02, "P3": 0.08, "P4": -0.03}, "reference_band_gap_eV": 1.15, "reference_energy_above_the_crystal_meV_per_atom": 67.0, "reference_structure": {"space_group": "R32", "cell": {"a": 13.052, "c": 16.534}, "sites": [["Sr", "6c", 0, 0, 0.3928], ["Sr", "9d", 0.5656, 0, 0], ["Sr", "9e", 0.5635, 0, 0.5], ["Sr", "18f", 0.0095, 0.4425, 0.756], ["Sn", "3a", 0, 0, 0], ["Sn", "6c", 0, 0, 0.1879], ["P", "9d", 0.8078, 0, 0], ["P", "9e", 0.8032, 0, 0.5], ["P", "18f", 0.0065, 0.1865, 0.7408]]}}, "structure": {"cell": {"a": 12.744, "c": 16.995}, "sites": [["Sr", "3a", 0, 0, 0], ["Sr", "3a", 0, 0, 0.2118], ["Sr", "9b", 0.0399, 0.4432, 0.8239], ["Sr", "9b", 0.0445, 0.5955, 0.0867], ["Sr", "9b", 0.0445, 0.5937, 0.5816], ["Sr", "9b", 0.0697, 0.4749, 0.3408], ["Sn", "3a", 0, 0, 0.3988], ["Sn", "3a", 0, 0, 0.565], ["Sn", "3a", 0, 0, 0.7926], ["P", "9b", 0.161, 0.71, 0.7677], ["P", "9b", 0.1689, 0.465, 0.0084], ["P", "9b", 0.1701, 0.7183, 0.2617], ["P", "9b", 0.1722, 0.4582, 0.5268]], "relaxed_in": "r²SCAN+rVV10", "starting_structure": "a guess, made by putting other elements into another crystal's structure, and relaxing or resizing it with learned potentials"}, "ground_state": {"method": "r²SCAN+rVV10", "program": "dft", "energy_above_hull_meV_per_atom": 0, "magnetic_order": "none"}, "notes_on_the_results": {"notes": ["The shifts of the crystal's sites run from the reference to the crystal, and are measured from the mean of the P atoms. The largest shift in any direction is 0.71 Å, of Sr.", "The path has a gap at every point that was calculated."]}, "run_times": {"this_property": ["r²SCAN+rVV10 relaxation (29 atoms, 3×3×3 k-mesh, 7 steps): 31 s on 16 vCPUs (AMD EPYC).", "r²SCAN+rVV10 single point (29 atoms, 54 k-points): 14 s on 16 vCPUs (AMD EPYC).", "r²SCAN+rVV10 single point with band energies, 3 runs (29 atoms, 3×3×3 k-mesh): from 17 s (bands at 7 k-points) to 26 s (bands at 19 k-points) on 16 vCPUs (AMD EPYC), summing to 65 s.", "r²SCAN+rVV10 single point with Berry-phase polarisation (29 atoms, 3×3×3 k-mesh): 34 s on 4 vCPUs (Intel Xeon).", "r²SCAN+rVV10 single point with Berry-phase polarisation, 6 runs (29 atoms, 3×3×3 k-mesh): 10 to 18 s each on 16 vCPUs, summing to 73 s.", "Together these used 51 vCPU-minutes."]}}